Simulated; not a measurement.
{"formula": "C6H6BrCuNO4", "space_group": "P2_1/c", "property": "orbital make-up of the electronic states", "method": {"name": "r²SCAN+rVV10, with Löwdin's projections of the states", "program": "our DFT code", "known_error": "In our tests on 61 crystals, our DFT code and VASP agreed within 0.05 eV on a centre and 1 point on a share nine times in ten, but another choice of orbitals often changes a share by 10 to 60% of itself, and typically moves a centre by 0.1 eV, or by 0.3 for an early metal's d and 0.7 for a metal's p."}, "notes": ["Our DFT code projects the states on free atoms' orbitals, made orthogonal by Löwdin's method, and our own script averages over energy, so counts and shares are approximate.", "A shell's centre is the mean energy of the middle 80% of its filled states, over all its element's atoms, and its marks are the means around their 10% and 90% points. Its count includes its share of the bonds, so a formally empty shell has one too.", "What a shell has below the lowest energy that is counted, as in the 2s bands of N, O and F, is left out, so its count can be short.", "Energies are from the valence-band top, and states are counted down to −12 eV. A shell may have gaps between its marks, so its centre is a mean and needn't be a level. Weight in a distant band can pull a mark far out, and the centre too.", "The shares of the highest filled and the lowest empty state are means over any states that are degenerate with them. Those within 0.3 eV can differ, since a flatter band nearby can outweigh that state.", "The rest of the states lies in shells that aren't named, such as most elements' outer s, or in no orbital, as between the atoms. Most metals' empty p shells aren't projected on, so their neighbours' counts and shares take in part of that weight.", "These states are calculated without spin–orbit coupling, which would split Br 4p.", "The remaining notes are on the crystal's structure and ground state.", "r²SCAN binds monovalent Cu in oxides too weakly against divalent Cu and the metal, by about 0.1 eV for each Cu atom in our test against measurement. So it makes Cu₂O unstable against CuO and Cu, though the real one is stable. r²SCAN binds monovalent Cu in halides too weakly against divalent Cu and the metal, by 0.3 to 0.5 eV for each Cu atom in our tests against measurement. So it makes the real CuCl, CuBr and CuI unstable, and halides with less Cu too stable.", "Without a U, the gap in r²SCAN+rVV10 of a compound with moments on an open d shell can be several times too narrow.", "r²SCAN+rVV10 can choose the wrong magnetic order, or give one to a crystal that really has none."], "caution": "The crystal's structure or ground state is in some doubt; see the notes after the results.", "values": {"filled_shells": {"N 2p": {"electrons_per_atom": 2.2, "centre_eV": -7.19, "lower_mark_eV": -9.5, "upper_mark_eV": -2.7}, "H 1s": {"electrons_per_atom": 0.5, "centre_eV": -6.68, "lower_mark_eV": -9.0, "upper_mark_eV": -4.4}, "Cu 3d": {"electrons_per_atom": 9.3, "centre_eV": -2.11, "lower_mark_eV": -4.3, "upper_mark_eV": -0.6}, "C 2p": {"electrons_per_atom": 2.4, "centre_eV": -5.57, "lower_mark_eV": -9.0, "upper_mark_eV": -2.1}, "O 2p": {"electrons_per_atom": 4.7, "centre_eV": -4.48, "lower_mark_eV": -8.5, "upper_mark_eV": -1.3}, "Br 4p": {"electrons_per_atom": 5.6, "centre_eV": -1.48, "lower_mark_eV": -3.0, "upper_mark_eV": -0.7}}, "shares_within_0.3_eV_of_the_valence_band_top_percent": {"Cu 3d": 43, "O 2p": 31, "Br 4p": 11, "C 2p": 10, "N 2p": 1, "the rest": 3}, "shares_within_0.3_eV_of_the_conduction_band_bottom_percent": {"Cu 3d": 58, "O 2p": 18, "Br 4p": 11, "C 2p": 7, "N 2p": 1, "the rest": 4}, "shares_of_the_highest_filled_state_percent": {"Cu 3d": 52, "O 2p": 35, "C 2p": 8, "Br 4p": 1, "N 2p": 1, "the rest": 4}, "shares_of_the_lowest_empty_state_percent": {"Cu 3d": 58, "O 2p": 17, "Br 4p": 10, "C 2p": 8, "N 2p": 2, "the rest": 4}, "other_spins_edge_below_the_valence_band_top_eV": 0.2, "other_spins_edge_above_the_conduction_band_bottom_eV": 1.02, "top_and_bottom_have_opposite_spins": false}, "structure": {"cell": {"a": 9.616, "b": 9.71, "c": 9.471, "beta": 111.03}, "sites": [["N", "4e", 0.2168, 0.0366, 0.3853], ["H", "4e", 0.013, 0.2463, 0.5115], ["H", "4e", 0.1247, 0.0641, 0.8344], ["H", "4e", 0.1503, 0.6129, 0.7233], ["H", "4e", 0.1924, 0.6233, 0.1903], ["H", "4e", 0.4705, 0.6282, 0.3208], ["H", "4e", 0.4844, -0.0169, 0.2163], ["Cu", "4e", 0.4918, 0.1561, 0.4132], ["C", "4e", 0.0393, 0.0055, 0.7495], ["C", "4e", 0.0364, 0.1675, 0.442], ["C", "4e", 0.0769, 0.5986, 0.1688], ["C", "4e", 0.1082, 0.5355, 0.7797], ["C", "4e", 0.1846, 0.1366, 0.4691], ["C", "4e", 0.3068, 0.2138, 0.5878], ["O", "4e", 0.2807, 0.2453, 0.1993], ["O", "4e", 0.3557, 0.0027, 0.4057], ["O", "4e", 0.428, 0.2383, 0.5649], ["O", "4e", 0.4467, 0.5594, 0.2386], ["Br", "4e", 0.3206, 0.6695, 0.5483]], "relaxed_in": "r²SCAN+rVV10", "starting_structure": "a measured one from the Crystallography Open Database"}, "ground_state": {"method": "r²SCAN+rVV10", "program": "our DFT code", "energy_above_hull_meV_per_atom": 271, "magnetic_order": "ferromagnetic", "kind_of_order_is_decided_in_this_method": false}, "notes_on_the_results": {"notes": ["The remaining notes are on the crystal's structure and ground state.", "The magnetic order is undecided, since the lowest states are too close to rank with confidence.", "The gap depends on the order: in r²SCAN+rVV10 and on the same k-points, another state, with opposed spins and no net moment, has a gap that is 0.08 eV wider."]}, "run_times": {"this_property": ["Our DFT code, r²SCAN+rVV10 single point with density of states (76 atoms, 3×3×3 k-mesh, 294-point k-mesh for the density of states, spin-polarised): 8.4 min on 16 vCPUs (AMD EPYC)."]}}